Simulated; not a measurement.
{"formula": "HfPt5Al", "space_group": "P4/mmm", "property": "optical response and colour of a metal", "method": {"name": "r²SCAN", "program": "dft", "known_error": "In our tests on 21 metals, its reflectance near 633 nm missed the measured one by 4 percentage points in the median, but by 19 to 28 in copper, TiN and AuAl₂, and in an earlier test by 38 in VN."}, "notes": ["The spectrum is that of independent particles, without local fields or spin–orbit coupling. The free electrons' damping isn't calculated, but taken as 0.1 eV. The transitions between bands are smeared by 0.1 eV, and their lifetimes, which would smooth peaks and dips, are left out.", "A reflectance is a flat surface's at normal incidence, and the colour is that of its mirror reflection in daylight. They and ε are means over polarisations. The film is free-standing and has that mean ε, and the sunlight is AM1.5G. The sphere is far smaller than the wavelength, and a value for a range is a mean over photon energy.", "The lowest plasmon is taken as the first energy at which ε₁ rises through zero with an ε₂ under 2, or under 5 if that zero is sharp. The strongest peak of energy loss can lie far higher. Over 8 eV ε₁ often grazes zero, so the plasmon can be many eV wide, and another zero could have counted. Its energy hasn't been tested against measurement."], "values": {"unscreened_plasma_energy_of_free_electrons_eV": 4.4, "least_unscreened_plasma_energy_over_polarisations_eV": 3.16, "polarisation_of_plasmon_and_onset": "across c", "lowest_plasmon_eV": 21.78, "interband_onset_eV": null, "reflectance_percent": {"450 nm": 63, "550 nm": 59, "633 nm": 58, "650 nm": 57}, "permittivity_at_633_nm": {"ε1": 23, "ε2": 36}, "interband_ε2": {"0.5 eV": 10, "0.75 eV": 9.1, "1 eV": 14, "1.25 eV": 14, "1.5 eV": 17, "2 eV": 37, "3 eV": 26, "5 eV": 8.7}, "colour_CIELAB": {"L*": 81, "a*": 1, "b*": -4, "C*": 4}, "sunlight_absorbed_by_an_opaque_piece_percent": 44, "daylight_through_a_10_nm_film_percent": 11, "width_of_hyperbolic_range_eV": 0.0, "absorption_of_a_small_sphere_in_water_um2_per_um3": {"400 to 700 nm": 7.4, "700 to 1350 nm": 3.2}, "mean_interband_ε2_from_800_to_2500_nm": 13}, "structure": {"cell": {"a": 3.996, "c": 7.073}, "sites": [["Hf", "1a", 0, 0, 0], ["Pt", "1c", 0.5, 0.5, 0], ["Pt", "4i", 0, 0.5, 0.2836], ["Al", "1d", 0.5, 0.5, 0.5]], "relaxed_in": "r²SCAN", "starting_structure": "a calculated one from the Alexandria database"}, "ground_state": {"method": "r²SCAN", "program": "dft", "energy_above_hull_meV_per_atom": 16, "magnetic_order": "none"}, "notes_on_the_results": {"notes": ["The free electrons' plasma energy is 4.40 eV (4.9 across c and 3.2 along c). The plasmon is given for light polarised across c, where the crystal conducts best. That polarisation's ε₁ first rises through zero at 0.86 eV, but with an ε₂ of 10 that is too damped to count as a plasmon. The lowest zero that is sharp, or has little loss, is the plasmon at 21.78 eV.", "Up to 8 eV, the mean ε₂ of the transitions between bands has a local peak of 40 at 2.1 eV. For light polarised across c, the ε₂ of the transitions between bands is already over 1 at 0.3 eV, the lowest energy that is looked at, so no onset is given. A clear window, in which it stays under 1 just above the plasmon, is looked for only where the plasmon lies under 5 eV.", "At 633 nm, depending on the polarisation, it reflects 55% across c and 63% along c, a contrast of 8 points.", "Between 0.5 and 5 eV, a small sphere of it in water absorbs with its most prominent peak at 0.83 eV, where its cross-section for each volume is 6.4 μm² per μm³ and ε is −2.5 + 10i for the polarisation that absorbs most. By 5 eV that cross-section has risen further, to 58. The sphere's plasmon needs ε₁ near −3.5 and a small ε₂.", "From 2.22 eV to 2.82 eV, ε₁ is negative for one polarisation and positive for another, and that is the widest of several such stretches. But to count as hyperbolic it has to be larger in size than ε₂ in both, and no such range is 0.05 eV wide. Within that stretch it comes nearest at 2.57 eV, where ε is 9.9 + 34i across c and −11 + 37i along c."]}, "run_times": {"this_property": ["r²SCAN single point with independent-particle optics (7 atoms, 512 k-points, 125 bands, k·p interpolation between the k-points): 1.8 min on 4 vCPUs (AMD EPYC)."]}}